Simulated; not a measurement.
{"material": "amorphous Zr₀.₈Sc₀.₂O₁.₁₆N₀.₅ on GaN", "family": "amorphous insulators on GaN and silicon carbide", "design": {"channel": "GaN", "host": "Zr", "guest": "Sc", "share": 0.2, "nitrogen": 0.3}, "what": "one periodic stack of amorphous Zr₀.₈Sc₀.₂O₁.₁₆N₀.₅ and GaN(0001), with two interfaces", "formula": "Ga120Sc8Zr32H18N142O52", "method": "Quenched from the melt with the learned potential PET-MAD, and partly relaxed in r²SCAN with the channel's inner planes held. The barriers use this stack's line-up, HSE06 edges for the channel, and dielectric-dependent PBE0 edges for the vibrating glass. The channel is two mirrored halves, whose backs are capped with hydrogen and face each other across a gap.", "check_against_measurements": {"summary": "Barriers for holes were compared with 18 photoemission values from three groups, mostly of simple oxides on GaN. A change of insulator within one group's values was 0.63 eV off, against 1.03 eV for predicting no change, but among the metal oxides alone it was hardly better than predicting no change. Barriers for electrons failed the same check (1.6 eV off, no better than no change), and oxynitrides, the interface's own dipole and the other properties are unchecked.", "properties": {"barrier for holes": {"bar": "missed, with an error in a change of 0.63 eV, where 0.5 was allowed and predicting no change gives 1.03", "least_change_taken_as_resolved": "0.65 eV"}}, "failed": {"barrier for electrons": "an error in a change of 1.63 eV, against a bar of 0.50 and 1.60 for predicting no change"}}, "known_limit": "Against 12 measured cases on GaN and SiC, ten of this method's conduction edges were within about 0.8 eV, as often high as low. MgO's was about 3 eV too low, and that of an oxide of Al and Ti 1.5 eV too high. So a change in the barrier for electrons between insulators was no better than predicting none.", "caveats": ["By our own rule, a cell is partly crystallised if its cations' strongest Bragg peak is over half a perfect crystal's. Glassy ones have 0.15 to 0.4 of it, and some lie between.", "The hybrid's gaps of these glasses can miss those of real films by about 2 eV either way. Silica's is 9.9 eV against a measured 8.9 (Afanas'ev and Stesmans, 2000), and MgO's barriers on GaN are 2.3 eV for holes and 0.1 for electrons, against a measured 1.2 and 2.8 (Supardan and colleagues, 2019)."], "against_photoemission": "This very pair wasn't compared. In the check's ZrO₂ on GaN, the insulator's conduction edge over the channel's valence edge is 0.32 eV below one group's measured value, and the barrier for holes is 0.75 eV above one group's measured value. Nitrogen moves the valence edge, and this design may miss by another amount.", "quench_ps": 13.8, "partly_crystallised": false, "strongest_bragg_peak_of_the_cations": 0.347, "barriers_ev": {"electrons": 0.574, "holes": 0.128}, "r2scan_gap_at_one_k_point_ev": 1.844, "largest_force_left_ev_angstrom": 0.031, "structure_from_learned_potential": {"lattice_angstrom": [[9.567, 5.524, 0.0], [-9.567, 5.524, 0.0], [0.0, 0.0, 44.657]], "sites_fractional": [["Ga", 0.9997, 0.4948, 0.63], ["Ga", 0.1654, 0.8286, 0.6277], ["Ga", 0.9985, 0.9978, 0.6274], ["Ga", 0.1627, 0.3284, 0.6297], ["Ga", 0.3311, 0.6632, 0.6267], ["Ga", 0.3339, 0.1634, 0.6271], ["Ga", 0.4974, 0.4947, 0.6273], ["Ga", 0.664, 0.8282, 0.6288], ["Ga", 0.4979, 0.9963, 0.6279], ["Ga", 0.6654, 0.3306, 0.6277], ["Ga", 0.83, 0.6626, 0.6282], ["Ga", 0.8315, 0.1644, 0.6302], ["N", 0.163, 0.6611, 0.6136], ["N", 0.3307, 0.995, 0.6136], ["N", 0.1648, 0.1642, 0.6141], ["N", 0.329, 0.4942, 0.6146], ["N", 0.4993, 0.8293, 0.6135], ["N", 0.5002, 0.3302, 0.6133], ["N", 0.6653, 0.6635, 0.6136], ["N", 0.8308, 0.9975, 0.6147], ["N", 0.6667, 0.1644, 0.6139], ["N", 0.8345, 0.4983, 0.6147], ["N", 0.9974, 0.8301, 0.6145], ["N", 0.9976, 0.3289, 0.6146], ["Ga", 0.1657, 0.6656, 0.5701], ["Ga", 0.3332, 0.9992, 0.57], ["Ga", 0.1664, 0.1668, 0.5703], ["Ga", 0.3323, 0.4988, 0.5703], ["Ga", 0.5003, 0.8331, 0.57], ["Ga", 0.5004, 0.333, 0.5698], ["Ga", 0.6668, 0.6668, 0.57], ["Ga", 0.8328, 0.0001, 0.5706], ["Ga", 0.6672, 0.1664, 0.5703], ["Ga", 0.8339, 0.4998, 0.5705], ["Ga", 0.9996, 0.8329, 0.5702], ["Ga", 0.9996, 0.3326, 0.5708], ["N", 0.0, 0.5, 0.5558], ["N", 0.1667, 0.8333, 0.5558], ["N", 0.0, 0.0, 0.5558], ["N", 0.1667, 0.3333, 0.5558], ["N", 0.3333, 0.6667, 0.5558], ["N", 0.3333, 0.1667, 0.5558], ["N", 0.5, 0.5, 0.5558], ["N", 0.6667, 0.8333, 0.5558], ["N", 0.5, 0.0, 0.5558], ["N", 0.6667, 0.3333, 0.5558], ["N", 0.8333, 0.6667, 0.5558], ["N", 0.8333, 0.1667, 0.5558], ["Ga", 0.0, 0.5, 0.512], ["Ga", 0.1667, 0.8333, 0.512], ["Ga", 0.0, 0.0, 0.512], ["Ga", 0.1667, 0.3333, 0.512], ["Ga", 0.3333, 0.6667, 0.512], ["Ga", 0.3333, 0.1667, 0.512], ["Ga", 0.5, 0.5, 0.512], ["Ga", 0.6667, 0.8333, 0.512], ["Ga", 0.5, 0.0, 0.512], ["Ga", 0.6667, 0.3333, 0.512], ["Ga", 0.8333, 0.6667, 0.512], ["Ga", 0.8333, 0.1667, 0.512], ["N", 0.1667, 0.6667, 0.4976], ["N", 0.3333, 1.0, 0.4976], ["N", 0.1667, 0.1667, 0.4976], ["N", 0.3333, 0.5, 0.4976], ["N", 0.5, 0.8333, 0.4976], ["N", 0.5, 0.3333, 0.4976], ["N", 0.6667, 0.6667, 0.4976], ["N", 0.8333, 1.0, 0.4976], ["N", 0.6667, 0.1667, 0.4976], ["N", 0.8333, 0.5, 0.4976], ["N", 0.0, 0.8333, 0.4976], ["N", 1.0, 0.3333, 0.4976], ["Ga", 0.1667, 0.6667, 0.4538], ["Ga", 0.3333, 1.0, 0.4538], ["Ga", 0.1667, 0.1667, 0.4538], ["Ga", 0.3333, 0.5, 0.4538], ["Ga", 0.5, 0.8333, 0.4538], ["Ga", 0.5, 0.3333, 0.4538], ["Ga", 0.6667, 0.6667, 0.4538], ["Ga", 0.8333, 1.0, 0.4538], ["Ga", 0.6667, 0.1667, 0.4538], ["Ga", 0.8333, 0.5, 0.4538], ["Ga", 0.0, 0.8333, 0.4538], ["Ga", 1.0, 0.3333, 0.4538], ["N", 0.0, 0.5, 0.4395], ["N", 0.1667, 0.8333, 0.4395], ["N", 0.0, 0.0, 0.4395], ["N", 0.1667, 0.3333, 0.4395], ["N", 0.3333, 0.6667, 0.4395], ["N", 0.3333, 0.1667, 0.4395], ["N", 0.5, 0.5, 0.4395], ["N", 0.6667, 0.8333, 0.4395], ["N", 0.5, 0.0, 0.4395], ["N", 0.6667, 0.3333, 0.4395], ["N", 0.8333, 0.6667, 0.4395], ["N", 0.8333, 0.1667, 0.4395], ["Ga", 0.0, 0.5, 0.3957], ["Ga", 0.1667, 0.8333, 0.3957], ["Ga", 0.0, 0.0, 0.3957], ["Ga", 0.1667, 0.3333, 0.3957], ["Ga", 0.3333, 0.6667, 0.3957], ["Ga", 0.3333, 0.1667, 0.3957], ["Ga", 0.5, 0.5, 0.3957], ["Ga", 0.6667, 0.8333, 0.3957], ["Ga", 0.5, 0.0, 0.3957], ["Ga", 0.6667, 0.3333, 0.3957], ["Ga", 0.8333, 0.6667, 0.3957], ["Ga", 0.8333, 0.1667, 0.3957], ["N", 0.1667, 0.6667, 0.3813], ["N", 0.3333, 1.0, 0.3813], ["N", 0.1667, 0.1667, 0.3813], ["N", 0.3333, 0.5, 0.3813], ["N", 0.5, 0.8333, 0.3813], ["N", 0.5, 0.3333, 0.3813], ["N", 0.6667, 0.6667, 0.3813], ["N", 0.8333, 1.0, 0.3813], ["N", 0.6667, 0.1667, 0.3813], ["N", 0.8333, 0.5, 0.3813], ["N", 0.0, 0.8333, 0.3813], ["N", 1.0, 0.3333, 0.3813], ["H", 0.3333, 1.0, 0.3585], ["H", 0.1667, 0.1667, 0.3585], ["H", 0.3333, 0.5, 0.3585], ["H", 0.5, 0.8333, 0.3585], ["H", 0.6667, 0.6667, 0.3585], ["H", 0.6667, 0.1667, 0.3585], ["H", 0.8333, 0.5, 0.3585], ["H", 0.0, 0.8333, 0.3585], ["H", 1.0, 0.3333, 0.3585], ["Ga", 0.9951, 0.5005, 0.9975], ["Ga", 0.1636, 0.832, 0.0004], ["Ga", 0.0, 0.0044, 0.996], ["Ga", 0.1662, 0.3352, 0.0076], ["Ga", 0.3296, 0.668, 0.9986], ["Ga", 0.3371, 0.1661, 0.9996], ["Ga", 0.5015, 0.5023, 1.0], ["Ga", 0.6657, 0.8363, 0.9997], ["Ga", 0.5008, 0.9981, 0.0027], ["Ga", 0.6645, 0.3363, 0.9972], ["Ga", 0.8344, 0.6716, 0.0017], ["Ga", 0.8305, 0.1701, 0.9991], ["N", 0.1616, 0.6641, 0.0143], ["N", 0.3314, 0.997, 0.0147], ["N", 0.167, 0.1669, 0.0134], ["N", 0.334, 0.5026, 0.0139], ["N", 0.498, 0.83, 0.0153], ["N", 0.5003, 0.3349, 0.0142], ["N", 0.6665, 0.6709, 0.0146], ["N", 0.8354, 0.0049, 0.0131], ["N", 0.6669, 0.1723, 0.0139], ["N", 0.8299, 0.5003, 0.0136], ["N", 0.0005, 0.841, 0.0141], ["N", 0.9982, 0.335, 0.014], ["Ga", 0.1659, 0.6661, 0.0577], ["Ga", 0.3327, 0.999, 0.0583], ["Ga", 0.1664, 0.1643, 0.0584], ["Ga", 0.3357, 0.5026, 0.0587], ["Ga", 0.4999, 0.8324, 0.0585], ["Ga", 0.501, 0.3336, 0.0577], ["Ga", 0.667, 0.6678, 0.0582], ["Ga", 0.8341, 0.0006, 0.0573], ["Ga", 0.6671, 0.1684, 0.0579], ["Ga", 0.8326, 0.4994, 0.0576], ["Ga", 0.0004, 0.8348, 0.0579], ["Ga", 0.9979, 0.3338, 0.0586], ["N", 0.0, 0.5, 0.0725], ["N", 0.1667, 0.8333, 0.0725], ["N", 0.0, 0.0, 0.0725], ["N", 0.1667, 0.3333, 0.0725], ["N", 0.3333, 0.6667, 0.0725], ["N", 0.3333, 0.1667, 0.0725], ["N", 0.5, 0.5, 0.0725], ["N", 0.6667, 0.8333, 0.0725], ["N", 0.5, 0.0, 0.0725], ["N", 0.6667, 0.3333, 0.0725], ["N", 0.8333, 0.6667, 0.0725], ["N", 0.8333, 0.1667, 0.0725], ["Ga", 0.0, 0.5, 0.1163], ["Ga", 0.1667, 0.8333, 0.1163], ["Ga", 0.0, 0.0, 0.1163], ["Ga", 0.1667, 0.3333, 0.1163], ["Ga", 0.3333, 0.6667, 0.1163], ["Ga", 0.3333, 0.1667, 0.1163], ["Ga", 0.5, 0.5, 0.1163], ["Ga", 0.6667, 0.8333, 0.1163], ["Ga", 0.5, 0.0, 0.1163], ["Ga", 0.6667, 0.3333, 0.1163], ["Ga", 0.8333, 0.6667, 0.1163], ["Ga", 0.8333, 0.1667, 0.1163], ["N", 0.1667, 0.6667, 0.1307], ["N", 0.3333, 1.0, 0.1307], ["N", 0.1667, 0.1667, 0.1307], ["N", 0.3333, 0.5, 0.1307], ["N", 0.5, 0.8333, 0.1307], ["N", 0.5, 0.3333, 0.1307], ["N", 0.6667, 0.6667, 0.1307], ["N", 0.8333, 1.0, 0.1307], ["N", 0.6667, 0.1667, 0.1307], ["N", 0.8333, 0.5, 0.1307], ["N", 0.0, 0.8333, 0.1307], ["N", 1.0, 0.3333, 0.1307], ["Ga", 0.1667, 0.6667, 0.1745], ["Ga", 0.3333, 1.0, 0.1745], ["Ga", 0.1667, 0.1667, 0.1745], ["Ga", 0.3333, 0.5, 0.1745], ["Ga", 0.5, 0.8333, 0.1745], ["Ga", 0.5, 0.3333, 0.1745], ["Ga", 0.6667, 0.6667, 0.1745], ["Ga", 0.8333, 1.0, 0.1745], ["Ga", 0.6667, 0.1667, 0.1745], ["Ga", 0.8333, 0.5, 0.1745], ["Ga", 0.0, 0.8333, 0.1745], ["Ga", 1.0, 0.3333, 0.1745], ["N", 0.0, 0.5, 0.1888], ["N", 0.1667, 0.8333, 0.1888], ["N", 0.0, 0.0, 0.1888], ["N", 0.1667, 0.3333, 0.1888], ["N", 0.3333, 0.6667, 0.1888], ["N", 0.3333, 0.1667, 0.1888], ["N", 0.5, 0.5, 0.1888], ["N", 0.6667, 0.8333, 0.1888], ["N", 0.5, 0.0, 0.1888], ["N", 0.6667, 0.3333, 0.1888], ["N", 0.8333, 0.6667, 0.1888], ["N", 0.8333, 0.1667, 0.1888], ["Ga", 0.0, 0.5, 0.2326], ["Ga", 0.1667, 0.8333, 0.2326], ["Ga", 0.0, 0.0, 0.2326], ["Ga", 0.1667, 0.3333, 0.2326], ["Ga", 0.3333, 0.6667, 0.2326], ["Ga", 0.3333, 0.1667, 0.2326], ["Ga", 0.5, 0.5, 0.2326], ["Ga", 0.6667, 0.8333, 0.2326], ["Ga", 0.5, 0.0, 0.2326], ["Ga", 0.6667, 0.3333, 0.2326], ["Ga", 0.8333, 0.6667, 0.2326], ["Ga", 0.8333, 0.1667, 0.2326], ["N", 0.1667, 0.6667, 0.247], ["N", 0.3333, 1.0, 0.247], ["N", 0.1667, 0.1667, 0.247], ["N", 0.3333, 0.5, 0.247], ["N", 0.5, 0.8333, 0.247], ["N", 0.5, 0.3333, 0.247], ["N", 0.6667, 0.6667, 0.247], ["N", 0.8333, 1.0, 0.247], ["N", 0.6667, 0.1667, 0.247], ["N", 0.8333, 0.5, 0.247], ["N", 0.0, 0.8333, 0.247], ["N", 1.0, 0.3333, 0.247], ["H", 0.3333, 1.0, 0.2698], ["H", 0.1667, 0.1667, 0.2698], ["H", 0.3333, 0.5, 0.2698], ["H", 0.5, 0.8333, 0.2698], ["H", 0.6667, 0.6667, 0.2698], ["H", 0.6667, 0.1667, 0.2698], ["H", 0.8333, 0.5, 0.2698], ["H", 0.0, 0.8333, 0.2698], ["H", 1.0, 0.3333, 0.2698], ["Zr", 0.039, 0.5603, 0.7646], ["O", 0.8217, 0.6544, 0.6715], ["O", 0.127, 0.9969, 0.9017], ["O", 0.1387, 0.8001, 0.669], ["O", 0.6554, 0.2022, 0.9003], ["Zr", 0.5966, 0.0127, 0.7641], ["Zr", 0.8743, 0.348, 0.9213], ["O", 0.6619, 0.3407, 0.9534], ["O", 0.9008, 0.8457, 0.79], ["O", 0.5628, 0.5002, 0.8956], ["N", 0.3813, 0.9188, 0.9103], ["O", 0.3938, 0.1765, 0.8975], ["Zr", 0.1144, 0.9048, 0.8149], ["O", 0.61, 0.3525, 0.837], ["O", 0.5314, 0.8156, 0.7834], ["Zr", 0.219, 0.1617, 0.929], ["Zr", 0.6391, 0.3315, 0.7558], ["O", 0.996, 0.1441, 0.7227], ["O", 0.5429, 0.1425, 0.7341], ["O", 0.2137, 0.808, 0.8415], ["O", 0.5253, 1.0, 0.9616], ["O", 0.8279, 0.2515, 0.8427], ["Zr", 0.8287, 0.0242, 0.9331], ["Zr", 0.3548, 0.6314, 0.7516], ["N", 0.6955, 0.6648, 0.8428], ["Zr", 0.4896, 0.8283, 0.6927], ["O", 0.143, 0.3055, 0.6721], ["O", 0.8252, 0.3346, 0.7224], ["O", 0.7901, 0.0006, 0.8349], ["N", 0.3408, 0.7996, 0.7288], ["O", 0.9955, 0.991, 0.6706], ["Zr", 0.4834, 0.829, 0.9329], ["Zr", 0.7017, 0.8151, 0.8102], ["Zr", 0.8246, 0.9852, 0.6947], ["O", 0.7888, 0.4736, 0.8989], ["Zr", 0.6986, 0.0711, 0.8692], ["O", 0.8382, 0.6813, 0.9597], ["Zr", 0.2621, 0.4711, 0.8854], ["N", 0.4046, 0.9697, 0.786], ["N", 0.1544, 0.9902, 0.7213], ["Sc", 0.0907, 0.6143, 0.8652], ["N", 0.1479, 0.5045, 0.7317], ["Sc", 0.4673, 0.1387, 0.8168], ["N", 0.5085, 0.0118, 0.8458], ["N", 0.0021, 0.6629, 0.7235], ["Sc", 0.5298, 0.4824, 0.8172], ["N", 0.3228, 0.6775, 0.9569], ["O", 0.9235, 0.5685, 0.8403], ["Sc", 0.8096, 0.6709, 0.7607], ["Sc", 0.8897, 0.1726, 0.8076], ["Sc", 0.5874, 0.3346, 0.8812], ["N", 0.5059, 0.9946, 0.6698], ["Zr", 0.399, 0.829, 0.8228], ["O", 0.6858, 0.5055, 0.7265], ["Zr", 0.6784, 0.5306, 0.9351], ["O", 0.5279, 0.5126, 0.9596], ["O", 0.3108, 0.3008, 0.7295], ["N", 0.3512, 0.1551, 0.9584], ["O", 0.4152, 0.6526, 0.8996], ["N", 0.0078, 0.0189, 0.9517], ["Sc", 0.8075, 0.3901, 0.8191], ["O", 0.6894, 0.207, 0.7865], ["Zr", 0.2649, 0.9526, 0.8795], ["Zr", 0.6496, 0.159, 0.6929], ["Zr", 0.1642, 0.6583, 0.697], ["O", 0.5296, 0.7613, 0.8401], ["Zr", 0.1458, 0.6451, 0.9345], ["O", 0.2325, 0.3353, 0.9162], ["Zr", 0.6337, 0.6281, 0.696], ["O", 0.2319, 0.5781, 0.8462], ["O", 0.328, 0.1676, 0.6676], ["N", 0.0062, 0.4844, 0.6732], ["Zr", 0.9974, 0.8285, 0.931], ["O", 0.098, 0.7641, 0.7789], ["N", 0.6633, 0.8153, 0.6721], ["O", 0.6795, 0.3317, 0.6697], ["O", 0.99, 0.8615, 0.8491], ["O", 0.6585, 0.9883, 0.7202], ["N", 0.0697, 0.7394, 0.8977], ["O", 0.0985, 0.2384, 0.7966], ["O", 0.8803, 0.1752, 0.901], ["Zr", 0.9802, 0.9995, 0.7565], ["N", 0.9795, 0.4855, 0.9555], ["Zr", 0.2023, 0.1727, 0.6959], ["O", 0.5075, 0.4974, 0.6681], ["Zr", 0.2891, 0.261, 0.772], ["O", 0.9912, 0.4041, 0.7973], ["N", 0.8319, 0.1614, 0.674], ["Zr", 0.4879, 0.1205, 0.9336], ["O", 0.8229, 0.4973, 0.7767], ["O", 0.6694, 0.8628, 0.9583], ["N", 0.6652, 0.9073, 0.8993], ["O", 0.354, 0.4766, 0.7825], ["O", 0.2359, 0.6314, 0.7881], ["Sc", 0.8345, 0.4907, 0.6951], ["Zr", 0.6043, 0.7134, 0.8801], ["O", 0.1292, 0.8066, 0.959], ["Zr", 0.202, 0.4481, 0.8118], ["N", 0.4859, 0.3081, 0.7842], ["Zr", 0.004, 0.8258, 0.698], ["O", 0.8319, 0.1812, 0.957], ["O", 0.5016, 0.6641, 0.7212], ["N", 0.8461, 0.8341, 0.7261], ["O", 0.8031, 0.0243, 0.775], ["N", 0.1736, 0.0445, 0.7779], ["N", 0.086, 0.4842, 0.8992], ["O", 0.7992, 0.7416, 0.9057], ["Zr", 0.2517, 0.9157, 0.7521], ["O", 0.6419, 0.6295, 0.784], ["Zr", 0.0032, 0.3277, 0.7007], ["Zr", 0.861, 0.6783, 0.8673], ["O", 0.3252, 0.6767, 0.6686], ["O", 0.2803, 0.0671, 0.837], ["O", 0.3358, 0.4198, 0.8422]]}, "structure_after_r2scan": {"lattice_angstrom": [[9.567, 5.524, 0.0], [-9.567, 5.524, 0.0], [0.0, 0.0, 44.657]], "sites_fractional": [["Ga", 0.0016, 0.4961, 0.6303], ["Ga", 0.1664, 0.8295, 0.6278], ["Ga", 0.0002, 0.9987, 0.6275], ["Ga", 0.1643, 0.3295, 0.6299], ["Ga", 0.3323, 0.6646, 0.627], ["Ga", 0.3351, 0.1641, 0.6274], ["Ga", 0.4987, 0.4954, 0.6277], ["Ga", 0.6654, 0.8286, 0.629], ["Ga", 0.499, 0.9974, 0.6282], ["Ga", 0.6667, 0.3319, 0.6277], ["Ga", 0.8311, 0.6632, 0.6282], ["Ga", 0.8333, 0.1657, 0.6305], ["N", 0.1647, 0.6626, 0.6137], ["N", 0.3316, 0.9958, 0.6137], ["N", 0.1664, 0.1654, 0.6141], ["N", 0.3306, 0.4955, 0.6148], ["N", 0.5005, 0.8302, 0.6136], ["N", 0.501, 0.331, 0.6134], ["N", 0.6663, 0.6636, 0.6137], ["N", 0.8324, 0.9982, 0.6147], ["N", 0.6679, 0.1656, 0.614], ["N", 0.8359, 0.4992, 0.6147], ["N", 0.9986, 0.8308, 0.6144], ["N", 0.9997, 0.3301, 0.6147], ["Ga", 0.1659, 0.6657, 0.5702], ["Ga", 0.3333, 0.9993, 0.5701], ["Ga", 0.1666, 0.1671, 0.5703], ["Ga", 0.3325, 0.4989, 0.5705], ["Ga", 0.5005, 0.8332, 0.5702], ["Ga", 0.5005, 0.3331, 0.5699], ["Ga", 0.6668, 0.6667, 0.5702], ["Ga", 0.8328, 0.0002, 0.5707], ["Ga", 0.6673, 0.1665, 0.5705], ["Ga", 0.8342, 0.5, 0.5706], ["Ga", 0.9997, 0.833, 0.5703], ["Ga", 0.9998, 0.3328, 0.5709], ["N", 0.0, 0.5, 0.5558], ["N", 0.1667, 0.8333, 0.5558], ["N", 0.0, 0.0, 0.5558], ["N", 0.1667, 0.3333, 0.5558], ["N", 0.3333, 0.6667, 0.5558], ["N", 0.3333, 0.1667, 0.5558], ["N", 0.5, 0.5, 0.5558], ["N", 0.6667, 0.8333, 0.5558], ["N", 0.5, 0.0, 0.5558], ["N", 0.6667, 0.3333, 0.5558], ["N", 0.8333, 0.6667, 0.5558], ["N", 0.8333, 0.1667, 0.5558], ["Ga", 0.0, 0.5, 0.512], ["Ga", 0.1667, 0.8333, 0.512], ["Ga", 0.0, 0.0, 0.512], ["Ga", 0.1667, 0.3333, 0.512], ["Ga", 0.3333, 0.6667, 0.512], ["Ga", 0.3333, 0.1667, 0.512], ["Ga", 0.5, 0.5, 0.512], ["Ga", 0.6667, 0.8333, 0.512], ["Ga", 0.5, 0.0, 0.512], ["Ga", 0.6667, 0.3333, 0.512], ["Ga", 0.8333, 0.6667, 0.512], ["Ga", 0.8333, 0.1667, 0.512], ["N", 0.1667, 0.6667, 0.4976], ["N", 0.3333, 1.0, 0.4976], ["N", 0.1667, 0.1667, 0.4976], ["N", 0.3333, 0.5, 0.4976], ["N", 0.5, 0.8333, 0.4976], ["N", 0.5, 0.3333, 0.4976], ["N", 0.6667, 0.6667, 0.4976], ["N", 0.8333, 1.0, 0.4976], ["N", 0.6667, 0.1667, 0.4976], ["N", 0.8333, 0.5, 0.4976], ["N", 0.0, 0.8333, 0.4976], ["N", 1.0, 0.3333, 0.4976], ["Ga", 0.1667, 0.6667, 0.4538], ["Ga", 0.3333, 1.0, 0.4538], ["Ga", 0.1667, 0.1667, 0.4538], ["Ga", 0.3333, 0.5, 0.4538], ["Ga", 0.5, 0.8333, 0.4538], ["Ga", 0.5, 0.3333, 0.4538], ["Ga", 0.6667, 0.6667, 0.4538], ["Ga", 0.8333, 1.0, 0.4538], ["Ga", 0.6667, 0.1667, 0.4538], ["Ga", 0.8333, 0.5, 0.4538], ["Ga", 0.0, 0.8333, 0.4538], ["Ga", 1.0, 0.3333, 0.4538], ["N", 0.0, 0.5, 0.4395], ["N", 0.1667, 0.8333, 0.4395], ["N", 0.0, 0.0, 0.4395], ["N", 0.1667, 0.3333, 0.4395], ["N", 0.3333, 0.6667, 0.4395], ["N", 0.3333, 0.1667, 0.4395], ["N", 0.5, 0.5, 0.4395], ["N", 0.6667, 0.8333, 0.4395], ["N", 0.5, 0.0, 0.4395], ["N", 0.6667, 0.3333, 0.4395], ["N", 0.8333, 0.6667, 0.4395], ["N", 0.8333, 0.1667, 0.4395], ["Ga", 0.0, 0.5, 0.3957], ["Ga", 0.1667, 0.8333, 0.3957], ["Ga", 0.0, 0.0, 0.3957], ["Ga", 0.1667, 0.3333, 0.3957], ["Ga", 0.3333, 0.6667, 0.3957], ["Ga", 0.3333, 0.1667, 0.3957], ["Ga", 0.5, 0.5, 0.3957], ["Ga", 0.6667, 0.8333, 0.3957], ["Ga", 0.5, 0.0, 0.3957], ["Ga", 0.6667, 0.3333, 0.3957], ["Ga", 0.8333, 0.6667, 0.3957], ["Ga", 0.8333, 0.1667, 0.3957], ["N", 0.1667, 0.6667, 0.3813], ["N", 0.3333, 1.0, 0.3813], ["N", 0.1667, 0.1667, 0.3813], ["N", 0.3333, 0.5, 0.3813], ["N", 0.5, 0.8333, 0.3813], ["N", 0.5, 0.3333, 0.3813], ["N", 0.6667, 0.6667, 0.3813], ["N", 0.8333, 1.0, 0.3813], ["N", 0.6667, 0.1667, 0.3813], ["N", 0.8333, 0.5, 0.3813], ["N", 0.0, 0.8333, 0.3813], ["N", 1.0, 0.3333, 0.3813], ["H", 0.3333, 1.0, 0.3585], ["H", 0.1667, 0.1667, 0.3585], ["H", 0.3333, 0.5, 0.3585], ["H", 0.5, 0.8333, 0.3585], ["H", 0.6667, 0.6667, 0.3585], ["H", 0.6667, 0.1667, 0.3585], ["H", 0.8333, 0.5, 0.3585], ["H", 0.0, 0.8333, 0.3585], ["H", 1.0, 0.3333, 0.3585], ["Ga", 0.9959, 0.5012, 0.9976], ["Ga", 0.1645, 0.8329, 0.0003], ["Ga", 0.001, 0.0049, 0.996], ["Ga", 0.1671, 0.3363, 0.007], ["Ga", 0.331, 0.6694, 0.9982], ["Ga", 0.3385, 0.1672, 0.9994], ["Ga", 0.5029, 0.5032, 0.9999], ["Ga", 0.6669, 0.8376, 0.9996], ["Ga", 0.5015, 0.9993, 0.0024], ["Ga", 0.6654, 0.337, 0.9973], ["Ga", 0.8352, 0.6721, 0.0014], ["Ga", 0.8314, 0.1708, 0.9989], ["N", 0.1627, 0.6652, 0.0143], ["N", 0.3325, 0.9976, 0.0147], ["N", 0.1682, 0.168, 0.0134], ["N", 0.3352, 0.5036, 0.0139], ["N", 0.4996, 0.8319, 0.0151], ["N", 0.5015, 0.3359, 0.0144], ["N", 0.6679, 0.6724, 0.0146], ["N", 0.8363, 0.0059, 0.0132], ["N", 0.6678, 0.1729, 0.014], ["N", 0.8306, 0.5013, 0.0138], ["N", 0.0013, 0.8412, 0.0141], ["N", 0.9989, 0.3355, 0.0141], ["Ga", 0.166, 0.6663, 0.0575], ["Ga", 0.3328, 0.999, 0.0582], ["Ga", 0.1665, 0.1645, 0.0581], ["Ga", 0.3356, 0.5026, 0.0584], ["Ga", 0.5, 0.8327, 0.0582], ["Ga", 0.5011, 0.3337, 0.0577], ["Ga", 0.6671, 0.668, 0.058], ["Ga", 0.8341, 0.0007, 0.0571], ["Ga", 0.6671, 0.1685, 0.0578], ["Ga", 0.8325, 0.4996, 0.0575], ["Ga", 0.0003, 0.8348, 0.0577], ["Ga", 0.9979, 0.3338, 0.0584], ["N", 0.0, 0.5, 0.0725], ["N", 0.1667, 0.8333, 0.0725], ["N", 0.0, 0.0, 0.0725], ["N", 0.1667, 0.3333, 0.0725], ["N", 0.3333, 0.6667, 0.0725], ["N", 0.3333, 0.1667, 0.0725], ["N", 0.5, 0.5, 0.0725], ["N", 0.6667, 0.8333, 0.0725], ["N", 0.5, 0.0, 0.0725], ["N", 0.6667, 0.3333, 0.0725], ["N", 0.8333, 0.6667, 0.0725], ["N", 0.8333, 0.1667, 0.0725], ["Ga", 0.0, 0.5, 0.1163], ["Ga", 0.1667, 0.8333, 0.1163], ["Ga", 0.0, 0.0, 0.1163], ["Ga", 0.1667, 0.3333, 0.1163], ["Ga", 0.3333, 0.6667, 0.1163], ["Ga", 0.3333, 0.1667, 0.1163], ["Ga", 0.5, 0.5, 0.1163], ["Ga", 0.6667, 0.8333, 0.1163], ["Ga", 0.5, 0.0, 0.1163], ["Ga", 0.6667, 0.3333, 0.1163], ["Ga", 0.8333, 0.6667, 0.1163], ["Ga", 0.8333, 0.1667, 0.1163], ["N", 0.1667, 0.6667, 0.1307], ["N", 0.3333, 1.0, 0.1307], ["N", 0.1667, 0.1667, 0.1307], ["N", 0.3333, 0.5, 0.1307], ["N", 0.5, 0.8333, 0.1307], ["N", 0.5, 0.3333, 0.1307], ["N", 0.6667, 0.6667, 0.1307], ["N", 0.8333, 1.0, 0.1307], ["N", 0.6667, 0.1667, 0.1307], ["N", 0.8333, 0.5, 0.1307], ["N", 0.0, 0.8333, 0.1307], ["N", 1.0, 0.3333, 0.1307], ["Ga", 0.1667, 0.6667, 0.1745], ["Ga", 0.3333, 1.0, 0.1745], ["Ga", 0.1667, 0.1667, 0.1745], ["Ga", 0.3333, 0.5, 0.1745], ["Ga", 0.5, 0.8333, 0.1745], ["Ga", 0.5, 0.3333, 0.1745], ["Ga", 0.6667, 0.6667, 0.1745], ["Ga", 0.8333, 1.0, 0.1745], ["Ga", 0.6667, 0.1667, 0.1745], ["Ga", 0.8333, 0.5, 0.1745], ["Ga", 0.0, 0.8333, 0.1745], ["Ga", 1.0, 0.3333, 0.1745], ["N", 0.0, 0.5, 0.1888], ["N", 0.1667, 0.8333, 0.1888], ["N", 0.0, 0.0, 0.1888], ["N", 0.1667, 0.3333, 0.1888], ["N", 0.3333, 0.6667, 0.1888], ["N", 0.3333, 0.1667, 0.1888], ["N", 0.5, 0.5, 0.1888], ["N", 0.6667, 0.8333, 0.1888], ["N", 0.5, 0.0, 0.1888], ["N", 0.6667, 0.3333, 0.1888], ["N", 0.8333, 0.6667, 0.1888], ["N", 0.8333, 0.1667, 0.1888], ["Ga", 0.0, 0.5, 0.2326], ["Ga", 0.1667, 0.8333, 0.2326], ["Ga", 0.0, 0.0, 0.2326], ["Ga", 0.1667, 0.3333, 0.2326], ["Ga", 0.3333, 0.6667, 0.2326], ["Ga", 0.3333, 0.1667, 0.2326], ["Ga", 0.5, 0.5, 0.2326], ["Ga", 0.6667, 0.8333, 0.2326], ["Ga", 0.5, 0.0, 0.2326], ["Ga", 0.6667, 0.3333, 0.2326], ["Ga", 0.8333, 0.6667, 0.2326], ["Ga", 0.8333, 0.1667, 0.2326], ["N", 0.1667, 0.6667, 0.247], ["N", 0.3333, 1.0, 0.247], ["N", 0.1667, 0.1667, 0.247], ["N", 0.3333, 0.5, 0.247], ["N", 0.5, 0.8333, 0.247], ["N", 0.5, 0.3333, 0.247], ["N", 0.6667, 0.6667, 0.247], ["N", 0.8333, 1.0, 0.247], ["N", 0.6667, 0.1667, 0.247], ["N", 0.8333, 0.5, 0.247], ["N", 0.0, 0.8333, 0.247], ["N", 1.0, 0.3333, 0.247], ["H", 0.3333, 1.0, 0.2698], ["H", 0.1667, 0.1667, 0.2698], ["H", 0.3333, 0.5, 0.2698], ["H", 0.5, 0.8333, 0.2698], ["H", 0.6667, 0.6667, 0.2698], ["H", 0.6667, 0.1667, 0.2698], ["H", 0.8333, 0.5, 0.2698], ["H", 0.0, 0.8333, 0.2698], ["H", 1.0, 0.3333, 0.2698], ["Zr", 0.0443, 0.5646, 0.765], ["O", 0.824, 0.6558, 0.6712], ["O", 0.1268, 0.9984, 0.9016], ["O", 0.1428, 0.804, 0.6691], ["O", 0.6579, 0.2045, 0.9002], ["Zr", 0.6036, 0.0179, 0.7637], ["Zr", 0.8775, 0.3499, 0.9209], ["O", 0.662, 0.3417, 0.9541], ["O", 0.9071, 0.8504, 0.7893], ["O", 0.5666, 0.5039, 0.8956], ["N", 0.3833, 0.9223, 0.9104], ["O", 0.3959, 0.1798, 0.898], ["Zr", 0.1219, 0.909, 0.8143], ["O", 0.6152, 0.3551, 0.8372], ["O", 0.5362, 0.8207, 0.783], ["Zr", 0.221, 0.1633, 0.9287], ["Zr", 0.6453, 0.3359, 0.7555], ["O", 0.999, 0.1484, 0.7227], ["O", 0.5481, 0.1465, 0.7339], ["O", 0.2201, 0.8088, 0.8414], ["O", 0.526, 0.0021, 0.9615], ["O", 0.8327, 0.2545, 0.8425], ["Zr", 0.8318, 0.026, 0.9328], ["Zr", 0.3603, 0.6377, 0.7518], ["N", 0.7015, 0.67, 0.8425], ["Zr", 0.4922, 0.8311, 0.6927], ["O", 0.1465, 0.3085, 0.6722], ["O", 0.8284, 0.3375, 0.722], ["O", 0.797, 0.0048, 0.8348], ["N", 0.3453, 0.803, 0.7286], ["O", 0.9986, 0.9942, 0.6704], ["Zr", 0.4852, 0.8312, 0.9325], ["Zr", 0.7068, 0.821, 0.8094], ["Zr", 0.8266, 0.9879, 0.6946], ["O", 0.7901, 0.4747, 0.9001], ["Zr", 0.704, 0.0745, 0.8686], ["O", 0.8393, 0.6823, 0.9598], ["Zr", 0.2665, 0.4724, 0.8854], ["N", 0.4099, 0.9752, 0.7857], ["N", 0.1508, 0.9918, 0.7217], ["Sc", 0.0937, 0.6156, 0.8649], ["N", 0.1517, 0.509, 0.7317], ["Sc", 0.4724, 0.1434, 0.8167], ["N", 0.5168, 0.0174, 0.8447], ["N", 0.0059, 0.6672, 0.7233], ["Sc", 0.5369, 0.4878, 0.8173], ["N", 0.325, 0.6794, 0.9568], ["O", 0.9247, 0.5686, 0.841], ["Sc", 0.8138, 0.6749, 0.7604], ["Sc", 0.8957, 0.1772, 0.8073], ["Sc", 0.5905, 0.3378, 0.8812], ["N", 0.5082, 0.9973, 0.6699], ["Zr", 0.4058, 0.8347, 0.8222], ["O", 0.6913, 0.5099, 0.7263], ["Zr", 0.6808, 0.532, 0.9351], ["O", 0.5305, 0.515, 0.9598], ["O", 0.3131, 0.2978, 0.7296], ["N", 0.3512, 0.1547, 0.9584], ["O", 0.419, 0.6547, 0.8995], ["N", 0.0103, 0.0198, 0.9521], ["Sc", 0.811, 0.3925, 0.8189], ["O", 0.6956, 0.2114, 0.7862], ["Zr", 0.2629, 0.9518, 0.8795], ["Zr", 0.6525, 0.1623, 0.6926], ["Zr", 0.1667, 0.6611, 0.697], ["O", 0.5341, 0.7644, 0.8396], ["Zr", 0.1468, 0.6447, 0.9346], ["O", 0.2292, 0.3354, 0.9165], ["Zr", 0.6361, 0.6308, 0.6962], ["O", 0.2306, 0.5715, 0.8469], ["O", 0.3307, 0.1675, 0.6678], ["N", 0.0088, 0.4874, 0.6733], ["Zr", 0.9998, 0.8308, 0.9309], ["O", 0.1065, 0.7702, 0.7783], ["N", 0.6658, 0.8178, 0.6721], ["O", 0.6825, 0.3343, 0.6695], ["O", 0.9989, 0.8652, 0.8488], ["O", 0.6623, 0.9923, 0.7197], ["N", 0.0742, 0.7425, 0.8977], ["O", 0.1052, 0.2424, 0.7976], ["O", 0.8831, 0.1773, 0.901], ["Zr", 0.9866, 0.0028, 0.7559], ["N", 0.982, 0.4875, 0.9558], ["Zr", 0.2046, 0.1751, 0.6957], ["O", 0.51, 0.4991, 0.6684], ["Zr", 0.2963, 0.2664, 0.7724], ["O", 0.9962, 0.4076, 0.7973], ["N", 0.8355, 0.1645, 0.6739], ["Zr", 0.49, 0.1225, 0.9332], ["O", 0.8283, 0.5019, 0.7767], ["O", 0.6715, 0.8663, 0.9584], ["N", 0.668, 0.9099, 0.8992], ["O", 0.3602, 0.4814, 0.7822], ["O", 0.2404, 0.6348, 0.7883], ["Sc", 0.8376, 0.4941, 0.6948], ["Zr", 0.6084, 0.7168, 0.8797], ["O", 0.1301, 0.8077, 0.9592], ["Zr", 0.2082, 0.4517, 0.8115], ["N", 0.4937, 0.3136, 0.7842], ["Zr", 0.0055, 0.8279, 0.6976], ["O", 0.8345, 0.1818, 0.9571], ["O", 0.5048, 0.6667, 0.7211], ["N", 0.8473, 0.8361, 0.7257], ["O", 0.8068, 0.0277, 0.775], ["N", 0.1807, 0.0501, 0.7776], ["N", 0.089, 0.4868, 0.8998], ["O", 0.8037, 0.7456, 0.9055], ["Zr", 0.2587, 0.9232, 0.7514], ["O", 0.6477, 0.6363, 0.7839], ["Zr", 0.0067, 0.3313, 0.701], ["Zr", 0.8658, 0.6835, 0.8669], ["O", 0.3289, 0.6802, 0.6686], ["O", 0.2858, 0.069, 0.8373], ["O", 0.3483, 0.427, 0.842]]}, "definitions": "The barrier for holes is the channel's valence edge less the insulator's, and that for electrons is the insulator's conduction edge less the channel's. By our own rule, the glass's valence edge passes over one filled level for every 20 anions, which in oxides usually puts it 0.2 to 0.7 eV under the highest, and with nitrogen can put it further. Its conduction edge passes over up to as many empty levels that are spread over fewer than ten atoms.", "run_times": ["r²SCAN and HSE06 on the channel's crystal (4 atoms): 11 s on 16 vCPUs (Intel Xeon).", "melt, quench and vibrations of the glass with PET-MAD, 6 runs (106 atoms): 1,430 to 2,281 s each on 4 vCPUs (AMD EPYC, Intel Xeon).", "r²SCAN relaxation of the glass in the DFT code, 6 runs (106 atoms): 239 to 864 s each on 16 vCPUs (Intel Xeon).", "levels of the glass in the DFT code, once with HSE06 and twice with dielectric-dependent PBE0, 6 runs (106 atoms): 340 to 555 s each on 16 vCPUs (Intel Xeon).", "melt and quench of the insulator on the channel with PET-MAD, 10 runs (282 atoms): 1,358 to 2,262 s each on 16 vCPUs (AMD EPYC).", "r²SCAN relaxation of the stack in the DFT code, 10 runs (372 atoms): 387 to 664 s each on 16 vCPUs (Intel Xeon)."]}